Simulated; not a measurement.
{"formula": "Pd5AgAu2", "space_group": "Pbam", "property": "Mössbauer parameters", "of": {"nucleus": "197Au"}, "method": {"name": "r²SCAN", "program": "dft", "known_error": "Those of linear gold(I) were 11 to 38% too small, and those of square-planar gold(III) up to 1.9 mm/s off, most of all where the measured one is near zero."}, "notes": ["Spin–orbit coupling is left out, which can move the gradients at and beside Au. In our tests it moved some heavy elements' by next to nothing, and Bi's in Bi₂Se₃ by over half."], "structure": {"cell": {"a": 5.66, "b": 11.331, "c": 3.944}, "sites": [["Pd", "2a", 0, 0, 0], ["Pd", "4g", 0.0067, 0.2498, 0], ["Pd", "4h", 0.243, 0.8739, 0.5], ["Ag", "2c", 0, 0.5, 0], ["Au", "4h", 0.2476, 0.626, 0.5]], "relaxed_in": "r²SCAN", "starting_structure": "a calculated one from the Alexandria database"}, "values": {"sites": {"Au": {"isomer_shift_mm_per_s": null, "quadrupole_splitting_mm_per_s": -0.2, "Vzz_1e21_V_per_m2": -1.88, "asymmetry": 0.4, "Vzz_axis": "at 86° to its shortest bond (to Pd)"}}}, "ground_state": {"method": "r²SCAN", "program": "dft", "energy_above_hull_meV_per_atom": 2, "magnetic_order": "none"}, "notes_on_the_results": {"notes": ["The parameters are for atoms at rest. Velocities are for the γ ray of 77.3 keV. The splitting has the sign of eQVzz, for the ground level's tabulated quadrupole moment Q of +547 mb (Stone, IAEA, INDC(NDS)-0833, 2021).", "At Au the isomer shift comes out as +0.93 mm/s.", "At Au, a coarser mesh of k-points changes the quadrupole splitting by 0.01 mm/s.", "By Löwdin's projections in the DFT code, Au's d orbitals hold 9.73 electrons, and dxy + dx²−y² − (dxz + dyz)/2 − dz² is 0.00, with z along the axis of Vzz. These counts move charge from anions to cations, so they compare only between sites with like neighbours, and to about 0.03 electron. A positive imbalance makes Vzz more positive, but uneven p orbitals, which aren't counted, often outweigh it.", "The isomer shift is against a source in Pt, from the density at the nucleus by a straight line that is fitted to the measured shifts of 12 sites. It misses those by nearly a fifth of their range, so the shift isn't given as a value."]}, "run_times": {"this_property": ["r²SCAN single point with electric field gradients (16 atoms, 704 k-points): 72 s on 4 vCPUs (Intel Xeon).", "r²SCAN single point with electric field gradients on a coarser k-mesh as a check (16 atoms, 324 k-points): 2.7 min on 4 vCPUs (Intel Xeon).", "r²SCAN single point (16 atoms, 324 k-points): 36 s on 16 vCPUs (Intel Xeon).", "Together these used 25 vCPU-minutes."]}}